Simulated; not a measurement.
{"formula": "BaDy2PdO5", "space_group": "P4/mbm", "property": "band gap", "method": {"name": "HSE06, without phonons or spin–orbit coupling", "program": "our DFT code", "known_error": "We have no test on such crystals, and in our tests on nine compounds of Pd, Pt or Ir without moments, none an oxide, fluoride or chloride, HSE06 missed the measured gap by 0.3 eV on average, either way."}, "notes": ["If this gap lies between the filled and the empty d levels of Pd, excitations within that shell can absorb light far below it.", "HSE06's band edges were sought on its k-mesh, at points where the ground state's bands lie at or near their edges, and where its own levels pointed to a narrower gap. So a place that symmetry doesn't fix is usually taken from those bands, and is only rough.", "Real 4f levels can lie within the gap, and absorb light below it.", "Coordinates of k are in the reciprocal axes of the conventional cell.", "The remaining notes are on the crystal's structure and ground state.", "Dy is calculated as trivalent, with its 4f electrons held in the core, so their moment and levels are left out. Its PAW file is pslibrary's, regenerated with an added f projector that was set by agreement with VASP."], "structure": {"cell": {"a": 6.512, "c": 5.855}, "sites": [["Ba", "2a", 0, 0, 0], ["Dy", "4h", 0.1731, 0.6731, 0.5], ["Pd", "2d", 0, 0.5, 0], ["O", "2b", 0, 0, 0.5], ["O", "8k", 0.3591, 0.8591, 0.259]], "relaxed_in": "r²SCAN", "starting_structure": "a measured one from the Crystallography Open Database"}, "values": {"band_gap_eV": 3.89, "gap_type": "indirect", "valence_top_at": "Z", "conduction_bottom_at": "near k = (0.32, 0.25, 0.5)", "least_direct_gap_eV": 4.04, "least_direct_gap_at": "near k = (0.19, 0.19, 0.42)"}, "ground_state": {"method": "r²SCAN", "program": "our DFT code", "energy_above_hull_meV_per_atom": 0, "band_gap_eV": 2.51, "magnetic_order_without_4f_moments": "none"}, "run_times": {"this_property": ["Our DFT code, HSE06 single point with band energies (18 atoms, 36 k-points, bands at 7 k-points): 2.5 min on 16 vCPUs (AMD EPYC)."]}}